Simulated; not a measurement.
{"formula": "AlN", "space_group": "P6_3mc", "property": "a dopant's or impurity's charge states, levels and formation energy", "of": {"defect": "interstitial C"}, "series": ["Guests between the atoms in AlN (P6_3mc)", "C between the atoms in different crystals"], "results": {"r²SCAN": {"method": {"name": "r²SCAN supercell at one k-point, searched from several starting structures in PBEsol, with more supplied afterwards, corrected for its size, and set against HSE06's band edges, with the energies of the states that are stable or nearly so from a larger supercell of 156 atoms", "program": "VASP 6.6.1 for the supercells and the alignment of the band edges, and our DFT code for the host's permittivities, gap in HSE06 and competing phases, with our own scripts for the search, the relaxations and the size correction", "known_error": "As it's run here, against 10 measured levels of interstitials (all in Si or Ge), this method was 0.08 eV off on average, or 7% of the gap (18% at worst), where guessing mid-gap is 27% off. Any that it didn't find in the gap (2) count as at its edge. That passed our mark. The tests of the method as it's run here weren't blind: the calculation, and our rules for which values count, were refined after results on those cases had been seen, though nothing was fitted to them. Formation energies were checked only for 8 interstitial 3d metals in Si, and were 0.43 eV (16%) from measured ones on average, and mostly too low.", "formation_energies": "They are VASP's, all lowered by 0.02 eV, which is our DFT code's difference from it on single points at a charge of +1, each with its own elements. That is because VASP's PAW files here are lighter."}, "values": {"host_band_gap_in_HSE06_eV": 5.6, "stable_charges": [4, 2, 1, 0, -1, -2, -4], "further_charges_may_be_stable": true, "transition_levels": [{"charges": "+4/+2", "above_valence_band_eV": 0.65, "below_conduction_band_eV": 4.95}, {"charges": "+2/+1", "above_valence_band_eV": 2.05, "below_conduction_band_eV": 3.55}, {"charges": "+1/0", "above_valence_band_eV": 2.87, "below_conduction_band_eV": 2.73}, {"charges": "0/-1", "above_valence_band_eV": 3.87, "below_conduction_band_eV": 1.73}, {"charges": "-1/-2", "above_valence_band_eV": 4.09, "below_conduction_band_eV": 1.5}, {"charges": "-2/-4", "below_conduction_band_eV": 0.26}], "formation_energy_with_fermi_level_at_valence_band_top_eV": {"+4": 0.53, "+3": 1.53, "+2": 1.83, "+1": 3.88, "0": 6.75, "-1": 10.62, "-2": 14.71, "-3": 20.82}, "formation_energy_with_fermi_level_in_mid_gap_eV": 6.68, "growth_for_these_energies": {"favours_the_defect": "most", "chemical_potentials_from_elements_at_0_K_eV": {"C": 0.0}, "in_equilibrium_with": ["elemental C"]}, "unpaired_electrons": {"+4": 0, "+2": 0, "+1": 1, "0": 2, "-1": 1, "-2": 0, "-4": 0}, "capture_of_a_carrier": {"charge_before": 0, "captures": "hole", "zero_phonon_line_eV": 2.87, "relaxation_energy_eV": 1.15, "mean_phonon_energy_meV": 95, "huang_rhys_factor": 12.1, "classical_barrier_to_nonradiative_capture_eV": 0.64, "emission_peak_if_radiative_eV": 1.72, "emission_width_at_300_K_eV": 0.8}}, "bader_charges": {"method": "Bader's partition of r²SCAN's density in our DFT code, on VASP's structures and spins, in units of e. They are usually much smaller than formal charges.", "by_the_cell's_charge": {"+4": {"guest": 1.19, "nearest_neighbours": [{"element": "N", "count": 3, "mean_charge": -1.83, "in_the_perfect_crystal": -2.5}]}, "+2": {"guest": 0.58, "nearest_neighbours": [{"element": "N", "count": 1, "mean_charge": -1.79, "in_the_perfect_crystal": -2.5}]}, "+1": {"guest": -0.16, "nearest_neighbours": [{"element": "N", "count": 1, "mean_charge": -1.74, "in_the_perfect_crystal": -2.5}]}, "0": {"guest": -0.83, "nearest_neighbours": [{"element": "N", "count": 1, "mean_charge": -1.8, "in_the_perfect_crystal": -2.5}]}, "−1": {"guest": -1.48, "nearest_neighbours": [{"element": "N", "count": 1, "mean_charge": -1.86, "in_the_perfect_crystal": -2.5}]}, "−2": {"guest": -3.1, "nearest_neighbours": [{"element": "Al", "count": 4, "mean_charge": 2.47, "in_the_perfect_crystal": 2.5}]}, "−4": {"guest": -3.13, "nearest_neighbours": [{"element": "Al", "count": 4, "mean_charge": 2.46, "in_the_perfect_crystal": 2.5}]}}}, "second_code": {"method": "Our DFT code repeated the stable states in r²SCAN as single points on VASP's structures and spins, with its own PAW files and its own energies of the elements. It then searched each for a lower electronic state, with the spin free and the atoms held. The structures, the band edges, any change in a larger supercell and any hydrogen-like estimate are taken from the first calculation, so those aren't checked.", "levels_above_valence_band": {"(+4/+2)": {"VASP_eV": 0.65, "dft_eV": 0.66, "difference_as_percent_of_the_gap": 0.2}, "(+2/+1)": {"VASP_eV": 2.05, "dft_eV": 2.11, "difference_as_percent_of_the_gap": 1.0}, "(+1/0)": {"VASP_eV": 2.87, "dft_eV": 2.89, "difference_as_percent_of_the_gap": 0.3}, "(0/−1)": {"VASP_eV": 3.87, "dft_eV": 3.86, "difference_as_percent_of_the_gap": 0.0}, "(−1/−2)": {"VASP_eV": 4.09, "dft_eV": 4.08, "difference_as_percent_of_the_gap": -0.3}, "(−2/−4)": {"difference_as_percent_of_the_gap": -0.6}}, "formation_energy_from_the_elements_in_mid_gap": {"VASP_eV": 6.7, "dft_eV": 6.68, "difference_as_percent": -0.3}, "search_by_charge": {"+4": "It found no state more than 0.05 eV lower.", "+2": "It found no state more than 0.05 eV lower.", "+1": "It found no state more than 0.05 eV lower.", "0": "It found no state more than 0.05 eV lower.", "−1": "It found no state more than 0.05 eV lower.", "−2": "It found no state more than 0.05 eV lower.", "−4": "It found no state more than 0.05 eV lower."}}, "g0w0": {"method": "Our DFT code ran G₀W₀ from r²SCAN, without spin–orbit coupling, on the host's own cell, with a k-mesh of 5×5×3, and on the defect's closed shells, with the supercell's 64 sites and one k-point. A closed shell's quasiparticle gives the level with the atoms held, and our own code corrects that for the cell's size, taking its charge as a point. VASP's energy of the relaxation that follows is added where an electron leaves, and subtracted where one arrives. A level that takes several electrons at once is the mean of its steps. These levels weren't converged in the cell's size or checked against measurements, and a d or f level can depend strongly on the functional from which G₀W₀ starts.", "host's_gap_eV": 6.4, "levels": {"(+2/+1)": {"r²SCAN's_level_as_percent_of_HSE06's_gap": 37, "G₀W₀'s_level_above_its_valence_band_eV": 2.33, "as_percent_of_its_gap": 36, "steps": [{"from_charge": 2, "to_charge": 1, "G₀W₀'s_level_with_the_atoms_held_eV": 3.59, "r²SCAN's_relaxation_energy_eV": 1.26, "change_in_a_larger_supercell_eV": 0.01}]}, "(−1/−2)": {"r²SCAN's_level_as_percent_of_HSE06's_gap": 73, "G₀W₀'s_level_above_its_valence_band_eV": 4.3, "as_percent_of_its_gap": 67, "steps": [{"from_charge": -2, "to_charge": -1, "G₀W₀'s_level_with_the_atoms_held_eV": 2.22, "r²SCAN's_relaxation_energy_eV": 2.09, "change_in_a_larger_supercell_eV": -0.01}]}}}}, "HSE06": {"method": {"name": "HSE06 supercell at one k-point, with the atoms relaxed from where r²SCAN left them after a search in PBEsol, and from the structures that were supplied afterwards, and corrected for its size, with r²SCAN's changes of energy in a larger supercell of 156 atoms", "program": "Our DFT code, after the semilocal runs in VASP 6.6.1, with our own scripts for the search, the relaxations and the size correction", "known_error": "As it's run here, against 9 measured levels of interstitials (all in Si or Ge), this method was 0.13 eV off on average, or 12% of the gap (28% at worst), where guessing mid-gap is 26% off. Any that it didn't find in the gap (2) count as at its edge. That missed our pass mark, since it lacked over a fifth of the levels. It gave no value for 1 more. The tests of the method as it's run here weren't blind: the calculation, and our rules for which values count, were refined after results on those cases had been seen, though nothing was fitted to them."}, "values": {"host_band_gap_eV": 5.6, "stable_charges": [4, 2, 1, 0, -1, -2, -4], "further_charges_may_be_stable": true, "transition_levels": [{"charges": "+4/+2", "above_valence_band_eV": 0.71, "below_conduction_band_eV": 4.88}, {"charges": "+2/+1", "above_valence_band_eV": 2.09, "below_conduction_band_eV": 3.51}, {"charges": "+1/0", "above_valence_band_eV": 2.85, "below_conduction_band_eV": 2.75}, {"charges": "0/-1", "above_valence_band_eV": 3.74, "below_conduction_band_eV": 1.86}, {"charges": "-1/-2", "above_valence_band_eV": 3.93, "below_conduction_band_eV": 1.66}, {"charges": "-2/-4", "below_conduction_band_eV": 0.33}]}}, "DD-RSH-CAM": {"method": {"name": "DD-RSH-CAM supercell at one k-point, with the atoms relaxed from where r²SCAN left them after a search in PBEsol, and from the structures that were supplied afterwards, and corrected for its size, with r²SCAN's changes of energy in a larger supercell of 156 atoms", "program": "Our DFT code, after the semilocal runs in VASP 6.6.1, with our own scripts for the search, the relaxations and the size correction", "known_error": "As it's run here, against 9 measured levels of interstitials (all in Si or Ge), this method was 0.23 eV off on average, or 20% of the gap (54% at worst), and mostly too high, where guessing mid-gap is 26% off. Any that it didn't find in the gap (2) count as at its edge. That missed our pass mark, since it lacked over a fifth of the levels. It gave no value for 1 more. The tests of the method as it's run here weren't blind: the calculation, and our rules for which values count, were refined after results on those cases had been seen, though nothing was fitted to them."}, "values": {"host_band_gap_eV": 6.4, "stable_charges": [4, 2, 1, 0, -1, -2, -4], "further_charges_may_be_stable": true, "transition_levels": [{"charges": "+4/+2", "above_valence_band_eV": 1.3, "below_conduction_band_eV": 5.09}, {"charges": "+2/+1", "above_valence_band_eV": 2.71, "below_conduction_band_eV": 3.69}, {"charges": "+1/0", "above_valence_band_eV": 3.51, "below_conduction_band_eV": 2.89}, {"charges": "0/-1", "above_valence_band_eV": 4.44, "below_conduction_band_eV": 1.95}, {"charges": "-1/-2", "above_valence_band_eV": 4.51, "below_conduction_band_eV": 1.89}, {"charges": "-2/-4", "below_conduction_band_eV": 0.45}], "capture_of_a_carrier": {"charge_before": 0, "captures": "hole", "zero_phonon_line_eV": 3.51, "relaxation_energy_eV": 1.33, "mean_phonon_energy_meV": 108, "huang_rhys_factor": 12.4, "classical_barrier_to_nonradiative_capture_eV": 0.89, "emission_peak_if_radiative_eV": 2.18, "emission_width_at_300_K_eV": 0.91}}}}, "formation_energy_from_the_elements_in_mid_gap": {"about": "The guest comes from its element at 0 K, and any atom that it replaces returns to its own, so no compound limits their chemical potentials. The Fermi level is in the middle of HSE06's gap, and each method has its own lowest charge there. The elements have r²SCAN's structures and magnetic orders in each method, but for weak moments and moves worth under 0.05 eV, and any change that r²SCAN found in a larger supercell is added in each. Unless it's noted otherwise, the r²SCAN and rev-vdW-DF2 values are VASP's, shifted by our DFT code's difference from it on single points in r²SCAN. The HSE06 value comes from the same code and supercells as its levels, with no dispersion forces. The rev-vdW-DF2 value comes from single points in VASP on r²SCAN's structures and spins, at each charge within 0.5 eV of the lowest in r²SCAN. HSE06's and rev-vdW-DF2's formation energies haven't been checked against measurements.", "r²SCAN": {"program": "VASP, shifted towards our DFT code", "charge": 1, "energy_eV": 6.68}, "HSE06": {"program": "our DFT code", "charge": 1, "energy_eV": 6.76, "by_charge_with_fermi_level_at_valence_band_top_eV": {"+4": 0.45, "+2": 1.87, "+1": 3.96, "0": 6.81, "−1": 10.55, "−2": 14.48}}, "rev-vdW-DF2": {"program": "VASP, shifted towards our DFT code", "charge": 1, "energy_eV": 6.67}}, "explaining_quantities": {"about": "These are for the first supercell, and the charges that came out stable, except those whose energy is only an estimate. Each functional relaxes from the last one's structure, and stops once it's predicted to gain under 8 meV more (16 in r²SCAN, after its first step), so distances may be a few hundredths of an Å off its own minimum, or still the last one's. One k-point can split bonds that should be equal, by as much as 6% for a soft centre in a narrow gap, and so a splitting of that size doesn't show a real distortion. A guest's move off its site may be false too. Orbitals are Kohn–Sham ones at the supercell's one k-point, which misses the band edges, and count from that functional's own valence-band top with no correction for the cell's charge, so they aren't transition levels. The nearest atoms needn't all be bonded.", "host_band_edges_on_r²SCAN's_structure_with_the_mean_potentials_aligned": {"r²SCAN": {"valence_band_top_eV": 0.0, "conduction_band_bottom_eV": 4.91}, "HSE06": {"valence_band_top_eV": -0.65, "conduction_band_bottom_eV": 4.95}}, "host_static_permittivity_in_r²SCAN_principal_values": [7.8, 7.8, 9.2], "r²SCAN": {"moments_and_shares": "within VASP's atomic spheres", "by_charge": {"+4": {"nearest_atoms_Å": {"N": [1.35, 1.42, 1.42], "Al": [2.05]}, "largest_move_of_a_host_atom_Å": 1.2, "the_cell's_moment_μB": 0, "highest_filled_orbital": {"eV": -0.27, "percent_on_the_guest": 0}, "lowest_empty_orbital": {"eV": 2.75, "percent_on_the_guest": 51}}, "+2": {"no_atom_moved_in_this_functional": true, "nearest_atoms_Å": {"N": [1.19], "Al": [1.92, 2.43, 2.43]}, "largest_move_of_a_host_atom_Å": 0.74, "the_cell's_moment_μB": 0, "highest_filled_orbital": {"eV": -0.25, "percent_on_the_guest": 0}, "lowest_empty_orbital": {"eV": 2.69, "percent_on_the_guest": 45}}, "+1": {"no_atom_moved_in_this_functional": true, "nearest_atoms_Å": {"N": [1.25], "Al": [1.93, 1.98, 2.57]}, "largest_move_of_a_host_atom_Å": 0.7, "the_cell's_moment_μB": 1, "moment_on_the_guest_μB": 0.17, "highest_filled_orbital": {"eV": 1.55, "percent_on_the_guest": 29}, "lowest_empty_orbital": {"eV": 2.78, "percent_on_the_guest": 48}}, "0": {"no_atom_moved_in_this_functional": true, "nearest_atoms_Å": {"N": [1.33], "Al": [1.87, 2.01, 2.12]}, "largest_move_of_a_host_atom_Å": 0.74, "the_cell's_moment_μB": 2, "moment_on_the_guest_μB": 0.49, "highest_filled_orbital": {"eV": 1.85, "percent_on_the_guest": 37}, "lowest_empty_orbital": {"eV": 3.43, "percent_on_the_guest": 34}}, "-1": {"no_atom_moved_in_this_functional": true, "nearest_atoms_Å": {"N": [1.42], "Al": [1.85, 1.99, 2.0]}, "largest_move_of_a_host_atom_Å": 0.75, "the_cell's_moment_μB": 1, "moment_on_the_guest_μB": 0.23, "highest_filled_orbital": {"eV": 2.64, "percent_on_the_guest": 32}, "lowest_empty_orbital": {"eV": 3.51, "percent_on_the_guest": 37}}, "-2": {"nearest_atoms_Å": {"Al": [1.88, 1.89, 1.89, 1.94]}, "largest_move_of_a_host_atom_Å": 3.26, "the_cell's_moment_μB": 0, "highest_filled_orbital": {"eV": 1.32, "percent_on_the_guest": 0}, "lowest_empty_orbital": {"eV": 5.84, "percent_on_the_guest": 1}}, "-4": {"no_atom_moved_in_this_functional": true, "nearest_atoms_Å": {"Al": [1.88, 1.88, 1.89, 1.91]}, "largest_move_of_a_host_atom_Å": 3.08, "the_cell's_moment_μB": 0, "highest_filled_orbital": {"eV": 1.84, "percent_on_the_guest": 1}, "lowest_empty_orbital": {"eV": 5.75, "percent_on_the_guest": 1}}}}, "HSE06": {"moments_and_shares": "Hirshfeld's and Voronoi's, in our DFT code", "by_charge": {"+4": {"nearest_atoms_Å": {"N": [1.35, 1.42, 1.42], "Al": [2.06]}, "largest_move_of_a_host_atom_Å": 1.2, "the_cell's_moment_μB": 0, "highest_filled_orbital": {"eV": -0.3, "percent_on_the_guest": 0}, "lowest_empty_orbital": {"eV": 3.73, "percent_on_the_guest": 37}}, "+2": {"nearest_atoms_Å": {"N": [1.17], "Al": [1.92, 2.45, 2.46]}, "largest_move_of_a_host_atom_Å": 0.7, "the_cell's_moment_μB": 0, "highest_filled_orbital": {"eV": -0.27, "percent_on_the_guest": 0}, "lowest_empty_orbital": {"eV": 3.93, "percent_on_the_guest": 45}}, "+1": {"nearest_atoms_Å": {"N": [1.23], "Al": [1.93, 1.98, 2.57]}, "largest_move_of_a_host_atom_Å": 0.68, "the_cell's_moment_μB": 1, "moment_on_the_guest_μB": 0.28, "highest_filled_orbital": {"eV": 1.61, "percent_on_the_guest": 31}, "lowest_empty_orbital": {"eV": 3.83, "percent_on_the_guest": 48}}, "0": {"nearest_atoms_Å": {"N": [1.32], "Al": [1.87, 2.02, 2.12]}, "largest_move_of_a_host_atom_Å": 0.73, "the_cell's_moment_μB": 2, "moment_on_the_guest_μB": 0.73, "highest_filled_orbital": {"eV": 1.97, "percent_on_the_guest": 38}, "lowest_empty_orbital": {"eV": 4.41, "percent_on_the_guest": 36}}, "-1": {"nearest_atoms_Å": {"N": [1.41], "Al": [1.84, 1.99, 2.01]}, "largest_move_of_a_host_atom_Å": 0.74, "the_cell's_moment_μB": 1, "moment_on_the_guest_μB": 0.34, "highest_filled_orbital": {"eV": 2.58, "percent_on_the_guest": 34}, "lowest_empty_orbital": {"eV": 4.36, "percent_on_the_guest": 35}}, "-2": {"nearest_atoms_Å": {"Al": [1.89, 1.9, 1.9, 1.94]}, "largest_move_of_a_host_atom_Å": 3.26, "the_cell's_moment_μB": 0, "highest_filled_orbital": {"eV": 1.26, "percent_on_the_guest": 0}, "lowest_empty_orbital": {"eV": 6.54, "percent_on_the_guest": 1}}, "-4": {"nearest_atoms_Å": {"Al": [1.88, 1.89, 1.89, 1.91]}, "largest_move_of_a_host_atom_Å": 3.09, "the_cell's_moment_μB": 0, "highest_filled_orbital": {"eV": 1.76, "percent_on_the_guest": 1}, "lowest_empty_orbital": {"eV": 6.43, "percent_on_the_guest": 1}}}}, "DD-RSH-CAM": {"moments_and_shares": "Hirshfeld's and Voronoi's, in our DFT code", "by_charge": {"+4": {"nearest_atoms_Å": {"N": [1.34, 1.41, 1.41], "Al": [2.06]}, "largest_move_of_a_host_atom_Å": 1.2, "the_cell's_moment_μB": 0, "highest_filled_orbital": {"eV": -0.32, "percent_on_the_guest": 0}, "lowest_empty_orbital": {"eV": 4.92, "percent_on_the_guest": 36}}, "+2": {"nearest_atoms_Å": {"N": [1.16], "Al": [1.92, 2.46, 2.47]}, "largest_move_of_a_host_atom_Å": 0.69, "the_cell's_moment_μB": 0, "highest_filled_orbital": {"eV": -0.29, "percent_on_the_guest": 0}, "lowest_empty_orbital": {"eV": 5.1, "percent_on_the_guest": 44}}, "+1": {"nearest_atoms_Å": {"N": [1.23], "Al": [1.93, 1.99, 2.56]}, "largest_move_of_a_host_atom_Å": 0.68, "the_cell's_moment_μB": 1, "moment_on_the_guest_μB": 0.27, "highest_filled_orbital": {"eV": 1.58, "percent_on_the_guest": 32}, "lowest_empty_orbital": {"eV": 4.96, "percent_on_the_guest": 48}}, "0": {"nearest_atoms_Å": {"N": [1.31], "Al": [1.86, 2.03, 2.13]}, "largest_move_of_a_host_atom_Å": 0.72, "the_cell's_moment_μB": 2, "moment_on_the_guest_μB": 0.74, "highest_filled_orbital": {"eV": 2.04, "percent_on_the_guest": 40}, "lowest_empty_orbital": {"eV": 5.63, "percent_on_the_guest": 35}}, "-1": {"nearest_atoms_Å": {"N": [1.41], "Al": [1.84, 1.99, 2.01]}, "largest_move_of_a_host_atom_Å": 0.74, "the_cell's_moment_μB": 1, "moment_on_the_guest_μB": 0.35, "highest_filled_orbital": {"eV": 2.72, "percent_on_the_guest": 35}, "lowest_empty_orbital": {"eV": 5.53, "percent_on_the_guest": 35}}, "-2": {"nearest_atoms_Å": {"Al": [1.89, 1.9, 1.9, 1.95]}, "largest_move_of_a_host_atom_Å": 3.26, "the_cell's_moment_μB": 0, "highest_filled_orbital": {"eV": 1.27, "percent_on_the_guest": 1}, "lowest_empty_orbital": {"eV": 7.45, "percent_on_the_guest": 1}}, "-4": {"nearest_atoms_Å": {"Al": [1.89, 1.89, 1.9, 1.92]}, "largest_move_of_a_host_atom_Å": 3.09, "the_cell's_moment_μB": 0, "highest_filled_orbital": {"eV": 1.74, "percent_on_the_guest": 2}, "lowest_empty_orbital": {"eV": 7.35, "percent_on_the_guest": 1}}}}}, "structure": {"host": {"relaxed_in": "r²SCAN", "relaxed_by": "our DFT code", "cell": {"a": 3.107, "c": 4.979}, "sites": [["Al", "2b", "1/3", "2/3", 0], ["N", "2b", "1/3", "2/3", 0.3816]], "starting_structure": "a measured one from the Crystallography Open Database"}, "defect_in_r²SCAN": {"supercell_vectors_Å": [[7.768, 2.691, -4.979], [-1.554, 8.072, -4.979], [7.768, 2.691, 4.979]], "the_16_nearest_atoms_from_the_guest_by_charge_Å": {"+4": [["N", 0.34, 0.2, 1.29], ["N", 0.42, -1.12, -0.77], ["N", -0.77, 0.92, -0.77], ["Al", 0.6, 0.35, -1.92], ["Al", -1.19, 1.25, 1.92], ["Al", 0.5, -1.66, 1.92], ["Al", -1.13, -2.39, -0.61], ["Al", -2.66, 0.23, -0.63], ["N", 2.14, 1.22, -1.5], ["N", -2.64, 0.28, 1.27], ["N", -1.05, -2.45, 1.28], ["Al", 2.09, 1.21, 1.75], ["Al", -1.0, 2.94, -0.57], ["Al", 2.09, -2.33, -0.58], ["N", -2.59, -1.49, -1.32], ["N", 2.06, -2.42, 1.29]], "+2": [["N", -0.95, 0.54, -0.47], ["Al", 1.56, -0.9, 0.66], ["Al", -0.43, 2.32, 0.56], ["Al", -2.23, -0.79, 0.56], ["Al", -0.42, 0.24, -2.55], ["N", 2.79, 0.21, -0.12], ["N", 1.21, -2.53, -0.12], ["N", 1.21, -0.7, 2.47], ["N", 1.17, -0.68, -2.62], ["Al", -0.37, 0.21, 2.99], ["N", 1.16, 2.91, -0.13], ["N", -0.4, 2.0, 2.38], ["N", -1.94, -2.46, -0.13], ["N", -1.94, -0.66, 2.38], ["N", -0.39, 2.07, -2.67], ["Al", 2.73, 0.21, -2.02]], "+1": [["N", -1.01, -0.21, -0.72], ["Al", 1.41, -1.23, 0.45], ["Al", -0.4, 1.89, 0.4], ["Al", -2.24, -1.21, 0.31], ["Al", -0.52, -0.2, -2.58], ["N", 2.75, -0.19, -0.31], ["N", 1.16, -1.12, 2.29], ["Al", -0.42, -0.18, 2.78], ["N", -0.45, 1.64, 2.25], ["N", 1.15, 2.58, -0.32], ["Al", 2.67, 1.6, 0.27], ["N", -1.99, -1.08, 2.16], ["N", 1.14, -2.9, -0.3], ["N", 1.1, -1.08, -2.81], ["N", -1.99, 2.53, -0.3], ["N", -0.44, 1.63, -2.85]], "0": [["N", -0.65, 0.54, -1.04], ["Al", 1.64, -0.88, 0.19], ["Al", -1.86, -0.76, 0.08], ["Al", -0.22, 2.11, 0.05], ["Al", -0.16, 0.16, 2.36], ["N", 1.48, -0.78, 2.06], ["N", -1.81, -0.73, 1.97], ["N", -0.2, 2.03, 1.94], ["Al", -0.24, 0.23, -2.81], ["N", 1.43, -2.57, -0.58], ["N", 2.99, 0.16, -0.58], ["N", -1.74, -2.5, -0.59], ["N", 1.36, 2.87, -0.59], ["Al", -0.17, -3.38, 0.01], ["N", -3.35, 0.18, -0.57], ["N", 1.36, -0.71, -3.1]], "-1": [["N", -0.72, -0.4, -1.15], ["Al", 1.62, 0.88, 0.06], ["Al", -1.85, 0.74, -0.02], ["Al", -0.24, -1.99, -0.05], ["Al", -0.2, -0.11, 2.11], ["N", 1.49, 0.83, 1.96], ["N", -0.21, -2.03, 1.87], ["N", -1.89, 0.81, 1.91], ["Al", -0.25, -0.18, -2.88], ["N", 1.4, 2.59, -0.68], ["N", 3.01, -0.13, -0.69], ["N", -1.77, 2.52, -0.68], ["N", 1.33, -2.82, -0.69], ["Al", -0.2, 3.4, -0.09], ["Al", 2.88, -1.9, -0.08], ["N", -1.79, -2.88, -0.66]], "-2": [["Al", 0.0, -1.84, 0.4], ["Al", 1.56, 0.91, 0.58], ["Al", -1.55, 0.93, 0.58], ["Al", 0.01, 0.02, -1.94], ["N", -1.58, 0.93, -2.5], ["N", 1.62, 0.92, -2.51], ["N", 1.6, 1.01, 2.49], ["N", -1.6, 1.03, 2.49], ["N", -3.14, 0.03, -0.01], ["N", 3.14, 0.02, -0.02], ["N", 1.59, 2.71, 0.0], ["N", -1.61, -2.71, -0.14], ["Al", 0.0, 0.32, 3.14], ["N", -1.57, 2.74, -0.02], ["N", 1.6, -2.72, -0.13], ["N", 0.0, -1.76, -2.64]], "-4": [["Al", -0.09, 1.71, 0.77], ["Al", 1.58, -0.85, 0.56], ["Al", -1.55, -0.89, 0.61], ["Al", 0.07, 0.01, -1.9], ["N", -1.46, -0.95, -2.51], ["Al", -0.03, -0.08, 3.07], ["N", 1.58, -0.9, 2.47], ["N", -3.07, 0.01, -0.06], ["N", 1.55, -2.66, -0.08], ["N", -1.54, -2.68, -0.02], ["N", 1.4, 2.59, 0.95], ["N", -1.53, 2.69, -0.02], ["N", -1.62, -0.93, 2.53], ["N", 1.61, -0.92, -2.57], ["N", 0.07, 1.8, -2.6], ["N", 3.18, 0.05, -0.05]]}}}, "notes": {"on all the methods": ["Charges from +4 to −4 were calculated, in a supercell of 64 atoms whose images lie 9.6 Å apart. There, at one mean-value k-point, away from Γ, VASP relaxed 118 defect structures with PBEsol, and then, with r²SCAN, the best at each charge that the defect held. A relaxation stops, often at its first step in the second functional, once it is predicted to gain under 4 meV more in the first or 8 meV in the second (16 after its first step), and that gain is counted. One that runs out of steps may have up to 50 meV left. The size correction (after Kumagai and Oba) uses a static permittivity of 7.8 to 9.2 by axis. Of the structures in PBEsol, 64 began from random places, at charges of +4, +2, +1, 0, −1 and −2, and one of these came to no usable end. Where PBEsol left other forms near the best there, the lowest few were relaxed in r²SCAN too. Last, 15 in PBEsol began from the best structure of a nearby charge. That stage found no clearly lower state that is counted. Since the first supercell's size can decide between close structures, five more of them, at charges of +4, +2, +1, 0 and −2, were relaxed in r²SCAN in a larger one too. For the charge +4 such a structure lies 0.30 eV (5% of HSE06's gap) below the earlier choice there, and 0.02 eV below it in the first supercell. It takes that one's place in both cells. Unless it was supplied later, a structure that was replaced didn't go on to the hybrids, in which it could be the lower. After all that, four more structures were supplied, since other runs of ours suggested a lower state or a further stable charge. At +3 there was one from a separate search of ours for the same defect, in r²SCAN and HSE06, whose moves of the atoms were copied from a wider supercell. At −2 there was one that we had reached by relaxations, at this charge or others, from a structure that a separate search of ours by DFT had found for the same defect in another supercell. At −3 and −4 there were two that we had reached by relaxations, at this charge or others, from a starting structure with the guest in a host atom's place and that atom beside it. Each was relaxed in r²SCAN in the first supercell and, if it was sound there, in the larger one, which decides. That lowered r²SCAN's own state by 0.46 eV at +3 and 0.31 eV at −2. At −3 and −4 it gave the only state that the defect holds by itself in r²SCAN. This study's search in PBEsol hadn't reached −3 and −4. Each form that we had reached so was also tried in PBEsol at any nearby charge where it seemed promising, and only the best were supplied.", "But for what was supplied, only its likeliest places and some random ones were calculated, so a lower one may have been missed.", "A guest that takes a host atom's site, and leaves that atom between the others, can count as this defect too, but the search often misses such forms. The values aren't compared with those of the two as separate defects, which may cost less.", "At a charge of −2 and −4 it has in effect taken one N's site in the first supercell, so the atom without a site is the host's.", "Only the nearest neighbours are listed, so longer bonds may be left out.", "Every value leaves out spin–orbit coupling, which in r²SCAN hardly changes the host's gap.", "The host was relaxed with its symmetry kept. On a coarser k-mesh that both codes took, VASP's gap with the supercell's PAW files differs from our DFT code's in HSE06 by −0.013 eV (−0.2%), and in DD-RSH-CAM by −0.056 eV (−0.9%). The conduction-band bottom is set by our DFT code's gap, so depths below it from VASP's cells would change by as much against VASP's own.", "DD-RSH-CAM's share of exact exchange comes from the electronic permittivity in r²SCAN, and wasn't made self-consistent. Fitted to the screening in the random-phase approximation on r²SCAN's bands, its inverse range is 1.43 Å⁻¹.", "The search can still miss a lower structure. In 91 settled defects of a random sample, twelve further random starting structures at each charge that they held lowered the least energy at some Fermi level by over 0.1 eV in 11, in r²SCAN's first supercell. The median of those falls was 0.4 eV (17% of the gap), and the largest 1.9 eV. Counting unstable charges too, 27 of 424 states fell by over 0.1 eV. This record's values include no such further random structures.", "To scale any error here, 0.1 eV is 1.8% of this crystal's gap in HSE06. The tests and other runs of ours that the methods' notes cite mostly used earlier builds of the programs."], "on r²SCAN": ["Aligned by the mean electrostatic potential, HSE06's valence-band top lies 0.65 eV below r²SCAN's, and its conduction-band bottom 0.04 eV above r²SCAN's, whose gap is 4.91 eV with the supercell's settings. Unless it is said below, a deep level stays put while those edges move, so its depth changes by that edge's shift.", "With r²SCAN, VASP also relaxed the states that are stable or nearly so in a larger supercell, of 156 atoms whose images lie 12.3 Å apart, and corrected them likewise. That changed their energies by −0.78 eV at +4, −0.38 eV at +3, −0.12 eV at +2, −0.11 eV at +1, −0.03 eV at 0, +0.04 eV at −1, +0.03 eV at −2, +0.11 eV at −3 and +0.16 eV at −4. The results include those changes, while the structures and the relaxation that follows a capture are the first cell's. Any other charge takes the change of the nearest one that was repeated, or of that one's earlier structure where the larger cell chose another. A still larger cell might move (+4/+2) and the formation energy by up to as much again, either way.", "The level (+4/+2) takes more than one electron at once (negative U), and there the charge +3 lies 0.35 eV higher. The level (−2/−4) takes more than one electron at once (negative U), and there the charge −3 lies 0.77 eV higher.", "At a charge of +2, it has 1 N at 1.19 Å, and one N atom has moved 0.7 Å away from it. At a charge of +1, with one unpaired electron and 75% of the atoms' spin on one N and one C, it has 1 N at 1.25 Å. At a charge of +4, it has 3 N at 1.35 to 1.42 Å, and one Al atom has moved 1.2 Å away from it. At a charge of 0, with two unpaired electrons and 75% of the atoms' spin on one C and one N, it has 1 N at 1.33 Å, and one N atom has moved 0.7 Å away from it. At a charge of −1, with one unpaired electron and 77% of the atoms' spin on one C and one N, it has 1 N at 1.42 Å, and one N atom has moved 0.7 Å away from it.", "At a charge of 0 the defect can capture a hole from the valence-band top, which frees 2.87 eV. The atoms then move, by 2.5 amu^½ Å in mass-weighted distance, and give 1.15 eV to phonons, so the emission peaks at 1.72 eV. Of that relaxation, 0.25 eV is the correction for the cell's size, mostly for the ions' polarisation beyond it. The motion and its forces are only those within the cell. By the forces that set off that motion, the phonons' mean energy is 95 meV, and so the Huang–Rhys factor is 12. That makes the band 0.78 eV wide at half its height in the cold, and 0.80 eV at 300 K. The two states' parabolas cross 0.64 eV up, which is the classical barrier to capture without light. Any error in HSE06's gap passes into these energies. Stiff modes rule the phonons' mean energy, so the Huang–Rhys factor is a lower bound. In our tests of an earlier version of this method in GaN, emission peaks were 0.15 to 0.9 eV too low, or 4 to 26% of its gap.", "That near the conduction-band bottom, and at so high a charge, (−2/−4) may not lie in the gap at all, given the error of the correction for the cell's size. The study stops at a charge of −4, though the defect may have room for more electrons. So a level may be missing, and the formation energy too high where the Fermi level is high.", "The size correction reaches 4.4 eV in the first supercell, so the energy at a charge of +4, +3, −3 and −4 is less sure. The charge −1 is stable by only 0.12 eV, which is within this method's error, so it may not be stable at all. Its structure at a charge of −2 and −4 isn't described here, and may differ by bonds that are broken or made. HSE06 often makes so wide a gap too narrow, by a few tenths of an eV or, in the widest, by over 2 eV, so levels may lie further from one edge or both than is given, and one just inside the true gap may be missed. The edges' error also passes into the formation energies of charged states, and of those with a shallow or localised carrier.", "The chemical potentials rest on energies at 0 K in r²SCAN, by our DFT code, of the elements, the host and any competing phases, each relaxed within its symmetry and searched for lower magnetic states in small cells. Those phases were picked from lists of known and predicted crystals by earlier calculations and learned potentials' estimates, so one may have been missed. Unmeasured cells that seem to be only the host with a little of the guest weren't counted."], "on HSE06": ["Our DFT code then relaxed the perfect cell and eleven of the defect's structures in HSE06, on the same lattice. The perfect cell's atoms hardly moved. The valence-band top and the gap of 5.60 eV are HSE06's by our DFT code for the crystal's own cell, whose atoms were relaxed likewise, but on a k-mesh and with its symmetry kept. That hardly changed the gap.", "At each structure's end our DFT code searched for a lower electronic state, with the net spin free. The atoms were held in that search, so it can miss a state that is lower only once they have moved. For the states that count it found none more than 0.03 eV lower.", "Last, this hybrid relaxed the defect straight from each supplied structure. At +3, −2, −3 and −4 that gave the state that counts, whose gain on relaxing is from there.", "With r²SCAN, VASP also relaxed the states that are stable or nearly so in a larger supercell, of 156 atoms whose images lie 12.3 Å apart, and corrected them likewise. That changed their energies by −0.78 eV at +4, −0.38 eV at +3, −0.12 eV at +2, −0.11 eV at +1, −0.03 eV at 0, +0.04 eV at −1, +0.03 eV at −2, +0.11 eV at −3 and +0.16 eV at −4. HSE06 wasn't run in that cell, and its energies at those charges are given the same changes. A still larger cell might move a level by up to as much again, either way. Any other charge takes the change of the nearest one that was repeated, or of that one's earlier structure where the larger cell chose another.", "As the Fermi level rises through the gap, the defect's charge goes from +4 to +2, then +1, then 0, then −1, then −2, then −4. (+4/+2) lies 0.71 eV above the valence-band top and 4.88 eV below the conduction-band bottom. It takes more than one electron at once (negative U), and there the charge −3 lies 0.90 eV higher.", "At a charge of +2, it has 1 N at 1.17 Å, and one N atom has moved 0.7 Å away from it. At a charge of +1, with one unpaired electron and 66% of the atoms' spin on one N and one C, it has 1 N at 1.23 Å. At a charge of +4, it has 3 N at 1.35 to 1.42 Å, and one Al atom has moved 1.2 Å away from it. At a charge of 0, with two unpaired electrons and 62% of the atoms' spin on one C and one N, it has 1 N at 1.32 Å, and one N atom has moved 0.7 Å away from it. At a charge of −1, with one unpaired electron and 60% of the atoms' spin on one C and one N, it has 1 N at 1.41 Å, and one N atom has moved 0.7 Å away from it.", "The defect's own relaxation in HSE06 gained 0.02 eV at +4, 0.63 eV at +3, 0.04 eV at +2, 0.03 eV at +1, 0.02 eV at 0, 0.01 eV at −1, 0.01 eV at −2, 0.00 eV at −3 and 0.00 eV at −4.", "Of that relaxation, 0.26 eV is the correction for the cell's size, mostly for the ions' polarisation beyond it. The motion and its forces are only those within the cell. That makes the band 0.86 eV wide at half its height in the cold, and 0.87 eV at 300 K. The two states' parabolas cross 0.53 eV up, which is the classical barrier to capture without light. Any error in HSE06's gap passes into these energies. Stiff modes rule the phonons' mean energy, so the Huang–Rhys factor is a lower bound. This hybrid's light, as it's calculated here, wasn't checked against measurement.", "The study stops at a charge of −4, though the defect may have room for more electrons. So a level may be missing where the Fermi level is high.", "The charge −1 is stable by only 0.09 eV, which is within this method's error, so it may not be stable at all. HSE06 often makes so wide a gap too narrow, by a few tenths of an eV or, in the widest, by over 2 eV, so levels may lie further from one edge or both than is given, and one just inside the true gap may be missed.", "The search can miss holes that are trapped on separate anions, and the hybrid was given a further start for them only where its notes say so, on one choice of atoms. So a state with several holes may lie lower than any here, by some tenths of an eV or more, which would move or add levels on the valence band's side."], "on DD-RSH-CAM": ["Our DFT code then relaxed the perfect cell and eleven of the defect's structures in DD-RSH-CAM, on the same lattice. The perfect cell's atoms hardly moved. The valence-band top and the gap of 6.40 eV are DD-RSH-CAM's by our DFT code for the crystal's own cell, whose atoms were relaxed likewise, but on a k-mesh and with its symmetry kept. That hardly changed the gap. DD-RSH-CAM's share of exact exchange falls from 100% at short range to 24% at long range, which is the inverse of the crystal's electronic permittivity, and is half way between at 0.3 Å.", "At each structure's end our DFT code searched for a lower electronic state, with the net spin free. The atoms were held in that search, so it can miss a state that is lower only once they have moved. For the states that count it found none more than 0.03 eV lower.", "Last, this hybrid relaxed the defect straight from each supplied structure. At +3, −2, −3 and −4 that gave the state that counts, whose gain on relaxing is from there.", "With r²SCAN, VASP also relaxed the states that are stable or nearly so in a larger supercell, of 156 atoms whose images lie 12.3 Å apart, and corrected them likewise. That changed their energies by −0.78 eV at +4, −0.38 eV at +3, −0.12 eV at +2, −0.11 eV at +1, −0.03 eV at 0, +0.04 eV at −1, +0.03 eV at −2, +0.11 eV at −3 and +0.16 eV at −4. DD-RSH-CAM wasn't run in that cell, and its energies at those charges are given the same changes. A still larger cell might move a level by up to as much again, either way. Any other charge takes the change of the nearest one that was repeated, or of that one's earlier structure where the larger cell chose another.", "As the Fermi level rises through the gap, the defect's charge goes from +4 to +2, then +1, then 0, then −1, then −2, then −4. (+4/+2) lies 1.30 eV above the valence-band top and 5.09 eV below the conduction-band bottom. It takes more than one electron at once (negative U), and there the charge −3 lies 0.93 eV higher.", "That puts (+4/+2) 4.95 eV, (+2/+1) 3.55 eV, (+1/0) 2.73 eV, (0/−1) 1.73 eV, (−1/−2) 1.50 eV and (−2/−4) 0.26 eV below HSE06's conduction-band bottom.", "At a charge of +2, it has 1 N at 1.16 Å. At a charge of +1, with one unpaired electron and 68% of the atoms' spin on one N and one C, it has 1 N at 1.23 Å. At a charge of +4, it has 3 N at 1.34 to 1.41 Å, and one Al atom has moved 1.2 Å away from it. At a charge of 0, with two unpaired electrons and 64% of the atoms' spin on one C and one N, it has 1 N at 1.31 Å, and one N atom has moved 0.7 Å away from it. At a charge of −1, with one unpaired electron and 62% of the atoms' spin on one C and one N, it has 1 N at 1.41 Å, and one N atom has moved 0.7 Å away from it.", "The defect's own relaxation in DD-RSH-CAM gained 0.03 eV at +4, 0.64 eV at +3, 0.07 eV at +2, 0.04 eV at +1, 0.03 eV at 0, 0.02 eV at −1, 0.02 eV at −2, 0.01 eV at −3 and 0.01 eV at −4.", "At a charge of 0 the defect can capture a hole from the valence-band top, which frees 3.51 eV. The atoms then move, by 2.5 amu^½ Å in mass-weighted distance, and give 1.33 eV to phonons, so the emission peaks at 2.18 eV. Of that relaxation, 0.27 eV is the correction for the cell's size, mostly for the ions' polarisation beyond it. The motion and its forces are only those within the cell. By the forces that set off that motion, the phonons' mean energy is 108 meV, and so the Huang–Rhys factor is 12. That makes the band 0.89 eV wide at half its height in the cold, and 0.91 eV at 300 K. The two states' parabolas cross 0.89 eV up, which is the classical barrier to capture without light. Any error in DD-RSH-CAM's gap passes into these energies. Stiff modes rule the phonons' mean energy, so the Huang–Rhys factor is a lower bound. This hybrid's light, as it's calculated here, wasn't checked against measurement.", "The study stops at a charge of −4, though the defect may have room for more electrons. So a level may be missing where the Fermi level is high.", "The charge −1 is stable by only 0.03 eV, which is within this method's error, so it may not be stable at all.", "The search can miss holes that are trapped on separate anions, and the hybrid was given a further start for them only where its notes say so, on one choice of atoms. So a state with several holes may lie lower than any here, by some tenths of an eV or more, which would move or add levels on the valence band's side."]}, "run_times": ["HSE06 single point, with a search for lower states, in our DFT code, 2 runs (64 to 65 atoms): 76 to 314 s each on 8 vCPUs (AMD EPYC, Intel Xeon).", "HSE06 relaxation, with a search for lower states, in our DFT code, 9 runs (64 to 65 atoms): 78 to 585 s each on 8 vCPUs (AMD EPYC, Intel Xeon).", "HSE06 band edges of the host in our DFT code, 2 runs (4 atoms): 5 to 7 s each on 16 vCPUs (AMD EPYC, Intel Xeon).", "HSE06 relaxation of the host's own cell in our DFT code (4 atoms): 16 s on 8 vCPUs (Intel Xeon).", "DD-RSH-CAM single point, with a search for lower states, in our DFT code, 2 runs (64 to 65 atoms): 127 to 362 s each on 8 vCPUs (AMD EPYC).", "DD-RSH-CAM relaxation, with a search for lower states, in our DFT code, 9 runs (64 to 65 atoms): 52 to 983 s each on 8 vCPUs (AMD EPYC, Intel Xeon).", "DD-RSH-CAM band edges of the host in our DFT code (4 atoms): 6 s on 16 vCPUs (AMD EPYC).", "DD-RSH-CAM relaxation of the host's own cell in our DFT code (4 atoms): 20 s on 8 vCPUs (Intel Xeon).", "HSE06 relaxation, with a search for lower states, in our DFT code, 4 runs (65 atoms): 12 to 20 s each on one H100.", "DD-RSH-CAM relaxation, with a search for lower states, in our DFT code, 4 runs (65 atoms): 16 to 22 s each on one H100.", "HSE06 single point of a reference in our DFT code (4 atoms): 26 s on 8 vCPUs (AMD EPYC).", "r²SCAN single point, with a search for lower states, in our DFT code, 8 runs (64 to 65 atoms): 29 to 93 s each on 8 vCPUs (AMD EPYC, Intel Xeon).", "r²SCAN single point of a reference in our DFT code (4 atoms): 4 s on 8 vCPUs (AMD EPYC).", "G₀W₀ of the host in our DFT code (4 atoms): 4 s on 16 vCPUs (AMD EPYC).", "G₀W₀ of a doped supercell in our DFT code, 2 runs (65 atoms): 18 to 38 s each on 16 vCPUs (AMD EPYC, AMD EPYC 9755)."]}